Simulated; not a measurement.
{"material": "amorphous Hf₀.₅Ti₀.₅O₁.₄₅N₀.₃₆ on GaN", "family": "amorphous insulators on GaN and silicon carbide", "design": {"channel": "GaN", "host": "Hf", "guest": "Ti", "share": 0.5, "nitrogen": 0.2}, "what": "one periodic stack of amorphous Hf₀.₅Ti₀.₅O₁.₄₅N₀.₃₆ and GaN(0001), with two interfaces", "formula": "Ga120Hf20Ti20H18N136O65", "method": "Quenched from the melt with the learned potential PET-MAD, and partly relaxed in r²SCAN with the channel's inner planes held. The barriers use this stack's line-up, HSE06 edges for the channel, and dielectric-dependent PBE0 edges for the vibrating glass. The channel is two mirrored halves, whose backs are capped with hydrogen and face each other across a gap.", "check_against_measurements": {"summary": "Barriers for holes were compared with 18 photoemission values from three groups, mostly of simple oxides on GaN. A change of insulator within one group's values was 0.63 eV off, against 1.03 eV for predicting no change, but among the metal oxides alone it was hardly better than predicting no change. Barriers for electrons failed the same check (1.6 eV off, no better than no change), and oxynitrides, the interface's own dipole and the other properties are unchecked.", "properties": {"barrier for holes": {"bar": "missed, with an error in a change of 0.63 eV, where 0.5 was allowed and predicting no change gives 1.03", "least_change_taken_as_resolved": "0.65 eV"}}, "failed": {"barrier for electrons": "an error in a change of 1.63 eV, against a bar of 0.50 and 1.60 for predicting no change"}}, "known_limit": "Against 12 measured cases on GaN and SiC, ten of this method's conduction edges were within about 0.8 eV, as often high as low. MgO's was about 3 eV too low, and that of an oxide of Al and Ti 1.5 eV too high. So a change in the barrier for electrons between insulators was no better than predicting none.", "caveats": ["By our own rule, a cell is partly crystallised if its cations' strongest Bragg peak is over half a perfect crystal's. Glassy ones have 0.15 to 0.4 of it, and some lie between.", "The hybrid's gaps of these glasses can miss those of real films by about 2 eV either way. Silica's is 9.9 eV against a measured 8.9 (Afanas'ev and Stesmans, 2000), and MgO's barriers on GaN are 2.3 eV for holes and 0.1 for electrons, against a measured 1.2 and 2.8 (Supardan and colleagues, 2019)."], "against_photoemission": "This very pair wasn't compared. In the check's HfO₂ on GaN, the barrier for holes is 0.31 eV above the median of 2 series of measurements (whose values span 1.3 eV). In the check's TiO₂ on GaN, the insulator's conduction edge over the channel's valence edge is 0.53 eV above one group's measured value, and the barrier for holes is 0.34 eV above one group's measured value. Nitrogen moves the valence edge, and this design may miss by another amount.", "quench_ps": 13.8, "partly_crystallised": false, "strongest_bragg_peak_of_the_cations": 0.382, "barriers_ev": {"electrons": 0.812, "holes": 0.04}, "r2scan_gap_at_one_k_point_ev": 1.657, "largest_force_left_ev_angstrom": 0.061, "structure_from_learned_potential": {"lattice_angstrom": [[9.567, 5.524, 0.0], [-9.567, 5.524, 0.0], [0.0, 0.0, 44.295]], "sites_fractional": [["Ga", 0.9997, 0.5066, 0.635], ["Ga", 0.1683, 0.8369, 0.6338], ["Ga", 0.0034, 0.0046, 0.6333], ["Ga", 0.1617, 0.3414, 0.6379], ["Ga", 0.3319, 0.6756, 0.6314], ["Ga", 0.3328, 0.1698, 0.6311], ["Ga", 0.5009, 0.5019, 0.6337], ["Ga", 0.6616, 0.8299, 0.634], ["Ga", 0.4997, 0.9986, 0.6317], ["Ga", 0.6706, 0.3332, 0.6304], ["Ga", 0.8284, 0.6699, 0.6354], ["Ga", 0.8332, 0.1653, 0.6294], ["N", 0.1617, 0.6694, 0.6177], ["N", 0.3336, 0.002, 0.6189], ["N", 0.1678, 0.1769, 0.6196], ["N", 0.3315, 0.5029, 0.6216], ["N", 0.504, 0.8368, 0.617], ["N", 0.5016, 0.3355, 0.6186], ["N", 0.6646, 0.6667, 0.6187], ["N", 0.8322, 0.9952, 0.6191], ["N", 0.6665, 0.1656, 0.617], ["N", 0.833, 0.5055, 0.6194], ["N", 0.9982, 0.8352, 0.6196], ["N", 0.9987, 0.3387, 0.6193], ["Ga", 0.1654, 0.667, 0.5744], ["Ga", 0.333, 0.9994, 0.5746], ["Ga", 0.1662, 0.1686, 0.5752], ["Ga", 0.3326, 0.4996, 0.5758], ["Ga", 0.5013, 0.8338, 0.574], ["Ga", 0.5004, 0.3341, 0.5744], ["Ga", 0.667, 0.6668, 0.5749], ["Ga", 0.8328, 0.9979, 0.5747], ["Ga", 0.6664, 0.1662, 0.5736], ["Ga", 0.8345, 0.5018, 0.5751], ["Ga", 0.9994, 0.8331, 0.5754], ["Ga", 0.0012, 0.3353, 0.5751], ["N", 0.0, 0.5, 0.5603], ["N", 0.1667, 0.8333, 0.5603], ["N", 0.0, 0.0, 0.5603], ["N", 0.1667, 0.3333, 0.5603], ["N", 0.3333, 0.6667, 0.5603], ["N", 0.3333, 0.1667, 0.5603], ["N", 0.5, 0.5, 0.5603], ["N", 0.6667, 0.8333, 0.5603], ["N", 0.5, 0.0, 0.5603], ["N", 0.6667, 0.3333, 0.5603], ["N", 0.8333, 0.6667, 0.5603], ["N", 0.8333, 0.1667, 0.5603], ["Ga", 0.0, 0.5, 0.5162], ["Ga", 0.1667, 0.8333, 0.5162], ["Ga", 0.0, 0.0, 0.5162], ["Ga", 0.1667, 0.3333, 0.5162], ["Ga", 0.3333, 0.6667, 0.5162], ["Ga", 0.3333, 0.1667, 0.5162], ["Ga", 0.5, 0.5, 0.5162], ["Ga", 0.6667, 0.8333, 0.5162], ["Ga", 0.5, 0.0, 0.5162], ["Ga", 0.6667, 0.3333, 0.5162], ["Ga", 0.8333, 0.6667, 0.5162], ["Ga", 0.8333, 0.1667, 0.5162], ["N", 0.1667, 0.6667, 0.5017], ["N", 0.3333, 1.0, 0.5017], ["N", 0.1667, 0.1667, 0.5017], ["N", 0.3333, 0.5, 0.5017], ["N", 0.5, 0.8333, 0.5017], ["N", 0.5, 0.3333, 0.5017], ["N", 0.6667, 0.6667, 0.5017], ["N", 0.8333, 1.0, 0.5017], ["N", 0.6667, 0.1667, 0.5017], ["N", 0.8333, 0.5, 0.5017], ["N", 0.0, 0.8333, 0.5017], ["N", 1.0, 0.3333, 0.5017], ["Ga", 0.1667, 0.6667, 0.4575], ["Ga", 0.3333, 1.0, 0.4575], ["Ga", 0.1667, 0.1667, 0.4575], ["Ga", 0.3333, 0.5, 0.4575], ["Ga", 0.5, 0.8333, 0.4575], ["Ga", 0.5, 0.3333, 0.4575], ["Ga", 0.6667, 0.6667, 0.4575], ["Ga", 0.8333, 1.0, 0.4575], ["Ga", 0.6667, 0.1667, 0.4575], ["Ga", 0.8333, 0.5, 0.4575], ["Ga", 0.0, 0.8333, 0.4575], ["Ga", 1.0, 0.3333, 0.4575], ["N", 0.0, 0.5, 0.4431], ["N", 0.1667, 0.8333, 0.4431], ["N", 0.0, 0.0, 0.4431], ["N", 0.1667, 0.3333, 0.4431], ["N", 0.3333, 0.6667, 0.4431], ["N", 0.3333, 0.1667, 0.4431], ["N", 0.5, 0.5, 0.4431], ["N", 0.6667, 0.8333, 0.4431], ["N", 0.5, 0.0, 0.4431], ["N", 0.6667, 0.3333, 0.4431], ["N", 0.8333, 0.6667, 0.4431], ["N", 0.8333, 0.1667, 0.4431], ["Ga", 0.0, 0.5, 0.3989], ["Ga", 0.1667, 0.8333, 0.3989], ["Ga", 0.0, 0.0, 0.3989], ["Ga", 0.1667, 0.3333, 0.3989], ["Ga", 0.3333, 0.6667, 0.3989], ["Ga", 0.3333, 0.1667, 0.3989], ["Ga", 0.5, 0.5, 0.3989], ["Ga", 0.6667, 0.8333, 0.3989], ["Ga", 0.5, 0.0, 0.3989], ["Ga", 0.6667, 0.3333, 0.3989], ["Ga", 0.8333, 0.6667, 0.3989], ["Ga", 0.8333, 0.1667, 0.3989], ["N", 0.1667, 0.6667, 0.3844], ["N", 0.3333, 1.0, 0.3844], ["N", 0.1667, 0.1667, 0.3844], ["N", 0.3333, 0.5, 0.3844], ["N", 0.5, 0.8333, 0.3844], ["N", 0.5, 0.3333, 0.3844], ["N", 0.6667, 0.6667, 0.3844], ["N", 0.8333, 1.0, 0.3844], ["N", 0.6667, 0.1667, 0.3844], ["N", 0.8333, 0.5, 0.3844], ["N", 0.0, 0.8333, 0.3844], ["N", 1.0, 0.3333, 0.3844], ["H", 0.3333, 1.0, 0.3614], ["H", 0.1667, 0.1667, 0.3614], ["H", 0.3333, 0.5, 0.3614], ["H", 0.5, 0.8333, 0.3614], ["H", 0.6667, 0.6667, 0.3614], ["H", 0.6667, 0.1667, 0.3614], ["H", 0.8333, 0.5, 0.3614], ["H", 0.0, 0.8333, 0.3614], ["H", 1.0, 0.3333, 0.3614], ["Ga", 0.9973, 0.4977, 0.9968], ["Ga", 0.1656, 0.8313, 0.0004], ["Ga", 0.006, 0.0036, 0.0014], ["Ga", 0.1692, 0.3328, 0.0004], ["Ga", 0.3335, 0.6642, 0.0003], ["Ga", 0.3341, 0.1657, 0.001], ["Ga", 0.4987, 0.4991, 0.0043], ["Ga", 0.667, 0.8338, 0.0071], ["Ga", 0.4902, 0.9961, 0.9983], ["Ga", 0.6652, 0.3333, 0.0004], ["Ga", 0.8375, 0.6666, 0.0], ["Ga", 0.8335, 0.1693, 0.9981], ["N", 0.1653, 0.6632, 0.0132], ["N", 0.3296, 0.9962, 0.0158], ["N", 0.1699, 0.1691, 0.0159], ["N", 0.3319, 0.4999, 0.016], ["N", 0.4998, 0.8341, 0.0144], ["N", 0.5003, 0.3322, 0.0157], ["N", 0.6706, 0.6686, 0.0153], ["N", 0.8347, 0.0024, 0.0135], ["N", 0.6613, 0.1616, 0.0128], ["N", 0.8341, 0.4988, 0.0147], ["N", 0.9998, 0.8342, 0.0146], ["N", 0.0012, 0.3343, 0.0134], ["Ga", 0.1655, 0.6655, 0.0579], ["Ga", 0.3328, 0.9994, 0.059], ["Ga", 0.168, 0.1678, 0.0592], ["Ga", 0.3321, 0.4997, 0.0594], ["Ga", 0.4982, 0.8338, 0.0592], ["Ga", 0.5001, 0.332, 0.0593], ["Ga", 0.6681, 0.666, 0.0599], ["Ga", 0.8354, 0.0026, 0.059], ["Ga", 0.6656, 0.1657, 0.0577], ["Ga", 0.8341, 0.4996, 0.0584], ["Ga", 0.0003, 0.8334, 0.0587], ["Ga", 0.0005, 0.3345, 0.0578], ["N", 0.0, 0.5, 0.0731], ["N", 0.1667, 0.8333, 0.0731], ["N", 0.0, 0.0, 0.0731], ["N", 0.1667, 0.3333, 0.0731], ["N", 0.3333, 0.6667, 0.0731], ["N", 0.3333, 0.1667, 0.0731], ["N", 0.5, 0.5, 0.0731], ["N", 0.6667, 0.8333, 0.0731], ["N", 0.5, 0.0, 0.0731], ["N", 0.6667, 0.3333, 0.0731], ["N", 0.8333, 0.6667, 0.0731], ["N", 0.8333, 0.1667, 0.0731], ["Ga", 0.0, 0.5, 0.1173], ["Ga", 0.1667, 0.8333, 0.1173], ["Ga", 0.0, 0.0, 0.1173], ["Ga", 0.1667, 0.3333, 0.1173], ["Ga", 0.3333, 0.6667, 0.1173], ["Ga", 0.3333, 0.1667, 0.1173], ["Ga", 0.5, 0.5, 0.1173], ["Ga", 0.6667, 0.8333, 0.1173], ["Ga", 0.5, 0.0, 0.1173], ["Ga", 0.6667, 0.3333, 0.1173], ["Ga", 0.8333, 0.6667, 0.1173], ["Ga", 0.8333, 0.1667, 0.1173], ["N", 0.1667, 0.6667, 0.1317], ["N", 0.3333, 1.0, 0.1317], ["N", 0.1667, 0.1667, 0.1317], ["N", 0.3333, 0.5, 0.1317], ["N", 0.5, 0.8333, 0.1317], ["N", 0.5, 0.3333, 0.1317], ["N", 0.6667, 0.6667, 0.1317], ["N", 0.8333, 1.0, 0.1317], ["N", 0.6667, 0.1667, 0.1317], ["N", 0.8333, 0.5, 0.1317], ["N", 0.0, 0.8333, 0.1317], ["N", 1.0, 0.3333, 0.1317], ["Ga", 0.1667, 0.6667, 0.1759], ["Ga", 0.3333, 1.0, 0.1759], ["Ga", 0.1667, 0.1667, 0.1759], ["Ga", 0.3333, 0.5, 0.1759], ["Ga", 0.5, 0.8333, 0.1759], ["Ga", 0.5, 0.3333, 0.1759], ["Ga", 0.6667, 0.6667, 0.1759], ["Ga", 0.8333, 1.0, 0.1759], ["Ga", 0.6667, 0.1667, 0.1759], ["Ga", 0.8333, 0.5, 0.1759], ["Ga", 0.0, 0.8333, 0.1759], ["Ga", 1.0, 0.3333, 0.1759], ["N", 0.0, 0.5, 0.1904], ["N", 0.1667, 0.8333, 0.1904], ["N", 0.0, 0.0, 0.1904], ["N", 0.1667, 0.3333, 0.1904], ["N", 0.3333, 0.6667, 0.1904], ["N", 0.3333, 0.1667, 0.1904], ["N", 0.5, 0.5, 0.1904], ["N", 0.6667, 0.8333, 0.1904], ["N", 0.5, 0.0, 0.1904], ["N", 0.6667, 0.3333, 0.1904], ["N", 0.8333, 0.6667, 0.1904], ["N", 0.8333, 0.1667, 0.1904], ["Ga", 0.0, 0.5, 0.2345], ["Ga", 0.1667, 0.8333, 0.2345], ["Ga", 0.0, 0.0, 0.2345], ["Ga", 0.1667, 0.3333, 0.2345], ["Ga", 0.3333, 0.6667, 0.2345], ["Ga", 0.3333, 0.1667, 0.2345], ["Ga", 0.5, 0.5, 0.2345], ["Ga", 0.6667, 0.8333, 0.2345], ["Ga", 0.5, 0.0, 0.2345], ["Ga", 0.6667, 0.3333, 0.2345], ["Ga", 0.8333, 0.6667, 0.2345], ["Ga", 0.8333, 0.1667, 0.2345], ["N", 0.1667, 0.6667, 0.249], ["N", 0.3333, 1.0, 0.249], ["N", 0.1667, 0.1667, 0.249], ["N", 0.3333, 0.5, 0.249], ["N", 0.5, 0.8333, 0.249], ["N", 0.5, 0.3333, 0.249], ["N", 0.6667, 0.6667, 0.249], ["N", 0.8333, 1.0, 0.249], ["N", 0.6667, 0.1667, 0.249], ["N", 0.8333, 0.5, 0.249], ["N", 0.0, 0.8333, 0.249], ["N", 1.0, 0.3333, 0.249], ["H", 0.3333, 1.0, 0.272], ["H", 0.1667, 0.1667, 0.272], ["H", 0.3333, 0.5, 0.272], ["H", 0.5, 0.8333, 0.272], ["H", 0.6667, 0.6667, 0.272], ["H", 0.6667, 0.1667, 0.272], ["H", 0.8333, 0.5, 0.272], ["H", 0.0, 0.8333, 0.272], ["H", 1.0, 0.3333, 0.272], ["N", 0.3756, 0.1988, 0.7358], ["Ti", 0.6587, 0.6688, 0.6995], ["O", 0.9168, 0.3116, 0.892], ["O", 0.2091, 0.1289, 0.9102], ["O", 0.8741, 0.903, 0.8075], ["O", 0.6228, 0.0922, 0.7699], ["O", 0.6266, 0.1693, 0.9097], ["O", 0.5311, 0.0154, 0.6734], ["O", 0.7787, 0.8071, 0.7371], ["O", 0.4279, 0.8011, 0.7593], ["O", 0.2641, 0.2042, 0.8275], ["N", 0.6954, 0.6991, 0.913], ["O", 0.9062, 0.3592, 0.7847], ["Hf", 0.3635, 0.4949, 0.9317], ["O", 0.3626, 0.4189, 0.7526], ["Ti", 0.7274, 0.9002, 0.8344], ["O", 0.2909, 0.931, 0.7829], ["O", 0.6154, 0.7803, 0.6753], ["Hf", 0.6371, 0.3686, 0.8193], ["O", 0.3571, 0.9486, 0.7222], ["O", 0.5955, 0.8679, 0.8044], ["Ti", 0.4332, 0.8137, 0.9314], ["O", 0.6743, 0.3535, 0.9587], ["O", 0.3682, 0.9083, 0.9019], ["Ti", 0.1833, 0.2595, 0.7585], ["Ti", 0.5143, 0.3793, 0.7595], ["Hf", 0.5223, 0.3188, 0.6958], ["O", 0.0419, 0.6775, 0.8415], ["O", 0.1475, 0.8725, 0.675], ["N", 0.7066, 0.2743, 0.8478], ["O", 0.0362, 0.0516, 0.6747], ["Hf", 0.6605, 0.5874, 0.8726], ["Hf", 0.0436, 0.113, 0.8181], ["O", 0.8804, 0.2802, 0.7215], ["Hf", 0.9257, 0.7573, 0.8263], ["O", 0.397, 0.1453, 0.8642], ["O", 0.8571, 0.0333, 0.7651], ["Ti", 0.4372, 0.072, 0.7526], ["O", 0.0519, 0.4419, 0.8388], ["Hf", 0.438, 0.823, 0.7034], ["N", 0.4862, 0.4368, 0.9039], ["Ti", 0.9038, 0.1514, 0.874], ["O", 0.6099, 0.2166, 0.7246], ["Hf", 0.9, 0.4781, 0.8633], ["O", 0.1467, 0.4273, 0.7516], ["O", 0.1279, 0.0763, 0.7798], ["Ti", 0.0804, 0.4492, 0.7962], ["Hf", 0.2087, 0.5294, 0.8739], ["N", 0.8056, 0.5083, 0.9033], ["Ti", 0.9913, 0.1798, 0.6958], ["O", 0.1203, 0.9394, 0.8416], ["Ti", 0.0898, 0.171, 0.9325], ["O", 0.2061, 0.3688, 0.9023], ["O", 0.2629, 0.6279, 0.7173], ["Ti", 0.7591, 0.2638, 0.7574], ["O", 0.0369, 0.0463, 0.9611], ["O", 0.6094, 0.4805, 0.727], ["O", 0.6785, 0.9695, 0.8711], ["O", 0.6888, 0.3741, 0.7732], ["Hf", 0.9959, 0.7036, 0.6968], ["O", 0.1127, 0.2931, 0.7966], ["O", 0.8555, 0.0989, 0.8322], ["O", 0.1637, 0.6522, 0.788], ["Ti", 0.3445, 0.5891, 0.7504], ["Hf", 0.2726, 0.9864, 0.933], ["O", 0.3573, 0.5931, 0.7954], ["Hf", 0.2011, 0.8085, 0.8686], ["N", 0.0147, 0.5439, 0.6772], ["O", 0.5074, 0.5082, 0.9634], ["O", 0.0229, 0.6134, 0.7343], ["N", 0.0838, 0.1371, 0.7276], ["O", 0.8433, 0.1961, 0.9576], ["Hf", 0.3676, 0.7968, 0.8045], ["N", 0.7804, 0.5555, 0.8389], ["O", 0.4205, 0.9391, 0.959], ["Ti", 0.9472, 0.9262, 0.7591], ["O", 0.5255, 0.4895, 0.6755], ["Hf", 0.5588, 0.1032, 0.8696], ["O", 0.5089, 0.4114, 0.846], ["N", 0.0908, 0.8568, 0.9022], ["N", 0.8148, 0.6818, 0.6795], ["O", 0.3408, 0.1423, 0.961], ["Ti", 0.0721, 0.4745, 0.7083], ["Hf", 0.6573, 0.5107, 0.9358], ["Ti", 0.1069, 0.7619, 0.7632], ["O", 0.5833, 0.6828, 0.8434], ["O", 0.8243, 0.1365, 0.6714], ["O", 0.1952, 0.3368, 0.9586], ["Hf", 0.9934, 0.6602, 0.9276], ["O", 0.6426, 0.9839, 0.7186], ["Hf", 0.3191, 0.2879, 0.8729], ["O", 0.3911, 0.9529, 0.8362], ["Ti", 0.4526, 0.5342, 0.8217], ["O", 0.8383, 0.6569, 0.9586], ["N", 0.9652, 0.7648, 0.7809], ["Ti", 0.686, 0.1453, 0.6938], ["Ti", 0.732, 0.8731, 0.9042], ["O", 0.3015, 0.7028, 0.8471], ["O", 0.0724, 0.8773, 0.7306], ["O", 0.1423, 0.8185, 0.9584], ["Ti", 0.3148, 0.0739, 0.8204], ["O", 0.6142, 0.8857, 0.9337], ["N", 0.9157, 0.0393, 0.9085], ["Ti", 0.023, 0.9667, 0.8818], ["O", 0.4562, 0.1994, 0.7945], ["O", 0.3769, 0.6498, 0.9037], ["Hf", 0.8004, 0.31, 0.9307], ["O", 0.358, 0.6582, 0.9592], ["O", 0.6683, 0.3017, 0.6722], ["Hf", 0.6576, 0.8937, 0.7565], ["O", 0.3065, 0.4456, 0.8483], ["N", 0.073, 0.1573, 0.864], ["O", 0.345, 0.1793, 0.6737], ["N", 0.8417, 0.8371, 0.8639], ["N", 0.0955, 0.612, 0.8932], ["O", 0.5536, 0.4952, 0.7927], ["N", 0.1162, 0.3504, 0.6813], ["Hf", 0.1924, 0.0503, 0.704], ["O", 0.5184, 0.6892, 0.7284], ["O", 0.9773, 0.499, 0.9548], ["O", 0.3336, 0.7557, 0.6669]]}, "structure_after_r2scan": {"lattice_angstrom": [[9.567, 5.524, 0.0], [-9.567, 5.524, 0.0], [0.0, 0.0, 44.295]], "sites_fractional": [["Ga", 0.0002, 0.5062, 0.635], ["Ga", 0.1683, 0.8364, 0.6341], ["Ga", 0.003, 0.0039, 0.6338], ["Ga", 0.1615, 0.3409, 0.6377], ["Ga", 0.3322, 0.6741, 0.6313], ["Ga", 0.333, 0.1692, 0.6315], ["Ga", 0.5012, 0.5006, 0.6339], ["Ga", 0.6614, 0.8284, 0.6342], ["Ga", 0.5001, 0.9975, 0.6316], ["Ga", 0.6703, 0.3317, 0.6304], ["Ga", 0.8289, 0.669, 0.6355], ["Ga", 0.8332, 0.1645, 0.6295], ["N", 0.1627, 0.6697, 0.6177], ["N", 0.3339, 0.0016, 0.6191], ["N", 0.1677, 0.1758, 0.6197], ["N", 0.3322, 0.5019, 0.6213], ["N", 0.5041, 0.8357, 0.617], ["N", 0.5016, 0.3344, 0.6185], ["N", 0.6647, 0.6656, 0.6187], ["N", 0.8321, 0.9942, 0.6191], ["N", 0.6666, 0.1643, 0.6168], ["N", 0.833, 0.5042, 0.6194], ["N", 0.9987, 0.8352, 0.6196], ["N", 0.9985, 0.338, 0.6191], ["Ga", 0.1654, 0.6671, 0.5746], ["Ga", 0.333, 0.9994, 0.5748], ["Ga", 0.1662, 0.1685, 0.5754], ["Ga", 0.3327, 0.4995, 0.5759], ["Ga", 0.5014, 0.8338, 0.574], ["Ga", 0.5003, 0.3339, 0.5745], ["Ga", 0.667, 0.6667, 0.575], ["Ga", 0.8328, 0.9977, 0.5749], ["Ga", 0.6663, 0.1661, 0.5736], ["Ga", 0.8345, 0.5018, 0.5753], ["Ga", 0.9994, 0.8331, 0.5756], ["Ga", 0.0011, 0.3354, 0.5751], ["N", 0.0, 0.5, 0.5603], ["N", 0.1667, 0.8333, 0.5603], ["N", 0.0, 0.0, 0.5603], ["N", 0.1667, 0.3333, 0.5603], ["N", 0.3333, 0.6667, 0.5603], ["N", 0.3333, 0.1667, 0.5603], ["N", 0.5, 0.5, 0.5603], ["N", 0.6667, 0.8333, 0.5603], ["N", 0.5, 0.0, 0.5603], ["N", 0.6667, 0.3333, 0.5603], ["N", 0.8333, 0.6667, 0.5603], ["N", 0.8333, 0.1667, 0.5603], ["Ga", 0.0, 0.5, 0.5162], ["Ga", 0.1667, 0.8333, 0.5162], ["Ga", 0.0, 0.0, 0.5162], ["Ga", 0.1667, 0.3333, 0.5162], ["Ga", 0.3333, 0.6667, 0.5162], ["Ga", 0.3333, 0.1667, 0.5162], ["Ga", 0.5, 0.5, 0.5162], ["Ga", 0.6667, 0.8333, 0.5162], ["Ga", 0.5, 0.0, 0.5162], ["Ga", 0.6667, 0.3333, 0.5162], ["Ga", 0.8333, 0.6667, 0.5162], ["Ga", 0.8333, 0.1667, 0.5162], ["N", 0.1667, 0.6667, 0.5017], ["N", 0.3333, 1.0, 0.5017], ["N", 0.1667, 0.1667, 0.5017], ["N", 0.3333, 0.5, 0.5017], ["N", 0.5, 0.8333, 0.5017], ["N", 0.5, 0.3333, 0.5017], ["N", 0.6667, 0.6667, 0.5017], ["N", 0.8333, 1.0, 0.5017], ["N", 0.6667, 0.1667, 0.5017], ["N", 0.8333, 0.5, 0.5017], ["N", 0.0, 0.8333, 0.5017], ["N", 1.0, 0.3333, 0.5017], ["Ga", 0.1667, 0.6667, 0.4575], ["Ga", 0.3333, 1.0, 0.4575], ["Ga", 0.1667, 0.1667, 0.4575], ["Ga", 0.3333, 0.5, 0.4575], ["Ga", 0.5, 0.8333, 0.4575], ["Ga", 0.5, 0.3333, 0.4575], ["Ga", 0.6667, 0.6667, 0.4575], ["Ga", 0.8333, 1.0, 0.4575], ["Ga", 0.6667, 0.1667, 0.4575], ["Ga", 0.8333, 0.5, 0.4575], ["Ga", 0.0, 0.8333, 0.4575], ["Ga", 1.0, 0.3333, 0.4575], ["N", 0.0, 0.5, 0.4431], ["N", 0.1667, 0.8333, 0.4431], ["N", 0.0, 0.0, 0.4431], ["N", 0.1667, 0.3333, 0.4431], ["N", 0.3333, 0.6667, 0.4431], ["N", 0.3333, 0.1667, 0.4431], ["N", 0.5, 0.5, 0.4431], ["N", 0.6667, 0.8333, 0.4431], ["N", 0.5, 0.0, 0.4431], ["N", 0.6667, 0.3333, 0.4431], ["N", 0.8333, 0.6667, 0.4431], ["N", 0.8333, 0.1667, 0.4431], ["Ga", 0.0, 0.5, 0.3989], ["Ga", 0.1667, 0.8333, 0.3989], ["Ga", 0.0, 0.0, 0.3989], ["Ga", 0.1667, 0.3333, 0.3989], ["Ga", 0.3333, 0.6667, 0.3989], ["Ga", 0.3333, 0.1667, 0.3989], ["Ga", 0.5, 0.5, 0.3989], ["Ga", 0.6667, 0.8333, 0.3989], ["Ga", 0.5, 0.0, 0.3989], ["Ga", 0.6667, 0.3333, 0.3989], ["Ga", 0.8333, 0.6667, 0.3989], ["Ga", 0.8333, 0.1667, 0.3989], ["N", 0.1667, 0.6667, 0.3844], ["N", 0.3333, 1.0, 0.3844], ["N", 0.1667, 0.1667, 0.3844], ["N", 0.3333, 0.5, 0.3844], ["N", 0.5, 0.8333, 0.3844], ["N", 0.5, 0.3333, 0.3844], ["N", 0.6667, 0.6667, 0.3844], ["N", 0.8333, 1.0, 0.3844], ["N", 0.6667, 0.1667, 0.3844], ["N", 0.8333, 0.5, 0.3844], ["N", 0.0, 0.8333, 0.3844], ["N", 1.0, 0.3333, 0.3844], ["H", 0.3333, 1.0, 0.3614], ["H", 0.1667, 0.1667, 0.3614], ["H", 0.3333, 0.5, 0.3614], ["H", 0.5, 0.8333, 0.3614], ["H", 0.6667, 0.6667, 0.3614], ["H", 0.6667, 0.1667, 0.3614], ["H", 0.8333, 0.5, 0.3614], ["H", 0.0, 0.8333, 0.3614], ["H", 1.0, 0.3333, 0.3614], ["Ga", 0.998, 0.4966, 0.9969], ["Ga", 0.1661, 0.8301, 0.0002], ["Ga", 0.0068, 0.0022, 0.001], ["Ga", 0.1695, 0.3313, 0.0003], ["Ga", 0.3341, 0.663, 0.0003], ["Ga", 0.3348, 0.1644, 0.0006], ["Ga", 0.4992, 0.4977, 0.0042], ["Ga", 0.6676, 0.833, 0.006], ["Ga", 0.4905, 0.9944, 0.9982], ["Ga", 0.6663, 0.332, 0.0001], ["Ga", 0.8378, 0.6652, 0.9997], ["Ga", 0.8342, 0.1683, 0.998], ["N", 0.166, 0.6622, 0.0133], ["N", 0.33, 0.9949, 0.0157], ["N", 0.1704, 0.1678, 0.0158], ["N", 0.3326, 0.4987, 0.0159], ["N", 0.5005, 0.8329, 0.0144], ["N", 0.5013, 0.3309, 0.0156], ["N", 0.6711, 0.668, 0.0151], ["N", 0.8358, 0.0014, 0.0134], ["N", 0.6621, 0.1605, 0.0128], ["N", 0.8348, 0.4977, 0.0147], ["N", 0.0003, 0.8329, 0.0146], ["N", 0.0018, 0.3332, 0.0135], ["Ga", 0.1655, 0.6654, 0.0578], ["Ga", 0.3328, 0.9993, 0.0588], ["Ga", 0.1681, 0.1677, 0.059], ["Ga", 0.3321, 0.4995, 0.0593], ["Ga", 0.4986, 0.8338, 0.059], ["Ga", 0.5002, 0.3318, 0.0591], ["Ga", 0.6682, 0.6662, 0.0595], ["Ga", 0.8353, 0.0023, 0.0587], ["Ga", 0.6656, 0.1655, 0.0575], ["Ga", 0.8341, 0.4994, 0.0582], ["Ga", 0.0003, 0.8332, 0.0585], ["Ga", 0.0006, 0.3344, 0.0576], ["N", 0.0, 0.5, 0.0731], ["N", 0.1667, 0.8333, 0.0731], ["N", 0.0, 0.0, 0.0731], ["N", 0.1667, 0.3333, 0.0731], ["N", 0.3333, 0.6667, 0.0731], ["N", 0.3333, 0.1667, 0.0731], ["N", 0.5, 0.5, 0.0731], ["N", 0.6667, 0.8333, 0.0731], ["N", 0.5, 0.0, 0.0731], ["N", 0.6667, 0.3333, 0.0731], ["N", 0.8333, 0.6667, 0.0731], ["N", 0.8333, 0.1667, 0.0731], ["Ga", 0.0, 0.5, 0.1173], ["Ga", 0.1667, 0.8333, 0.1173], ["Ga", 0.0, 0.0, 0.1173], ["Ga", 0.1667, 0.3333, 0.1173], ["Ga", 0.3333, 0.6667, 0.1173], ["Ga", 0.3333, 0.1667, 0.1173], ["Ga", 0.5, 0.5, 0.1173], ["Ga", 0.6667, 0.8333, 0.1173], ["Ga", 0.5, 0.0, 0.1173], ["Ga", 0.6667, 0.3333, 0.1173], ["Ga", 0.8333, 0.6667, 0.1173], ["Ga", 0.8333, 0.1667, 0.1173], ["N", 0.1667, 0.6667, 0.1317], ["N", 0.3333, 1.0, 0.1317], ["N", 0.1667, 0.1667, 0.1317], ["N", 0.3333, 0.5, 0.1317], ["N", 0.5, 0.8333, 0.1317], ["N", 0.5, 0.3333, 0.1317], ["N", 0.6667, 0.6667, 0.1317], ["N", 0.8333, 1.0, 0.1317], ["N", 0.6667, 0.1667, 0.1317], ["N", 0.8333, 0.5, 0.1317], ["N", 0.0, 0.8333, 0.1317], ["N", 1.0, 0.3333, 0.1317], ["Ga", 0.1667, 0.6667, 0.1759], ["Ga", 0.3333, 1.0, 0.1759], ["Ga", 0.1667, 0.1667, 0.1759], ["Ga", 0.3333, 0.5, 0.1759], ["Ga", 0.5, 0.8333, 0.1759], ["Ga", 0.5, 0.3333, 0.1759], ["Ga", 0.6667, 0.6667, 0.1759], ["Ga", 0.8333, 1.0, 0.1759], ["Ga", 0.6667, 0.1667, 0.1759], ["Ga", 0.8333, 0.5, 0.1759], ["Ga", 0.0, 0.8333, 0.1759], ["Ga", 1.0, 0.3333, 0.1759], ["N", 0.0, 0.5, 0.1904], ["N", 0.1667, 0.8333, 0.1904], ["N", 0.0, 0.0, 0.1904], ["N", 0.1667, 0.3333, 0.1904], ["N", 0.3333, 0.6667, 0.1904], ["N", 0.3333, 0.1667, 0.1904], ["N", 0.5, 0.5, 0.1904], ["N", 0.6667, 0.8333, 0.1904], ["N", 0.5, 0.0, 0.1904], ["N", 0.6667, 0.3333, 0.1904], ["N", 0.8333, 0.6667, 0.1904], ["N", 0.8333, 0.1667, 0.1904], ["Ga", 0.0, 0.5, 0.2345], ["Ga", 0.1667, 0.8333, 0.2345], ["Ga", 0.0, 0.0, 0.2345], ["Ga", 0.1667, 0.3333, 0.2345], ["Ga", 0.3333, 0.6667, 0.2345], ["Ga", 0.3333, 0.1667, 0.2345], ["Ga", 0.5, 0.5, 0.2345], ["Ga", 0.6667, 0.8333, 0.2345], ["Ga", 0.5, 0.0, 0.2345], ["Ga", 0.6667, 0.3333, 0.2345], ["Ga", 0.8333, 0.6667, 0.2345], ["Ga", 0.8333, 0.1667, 0.2345], ["N", 0.1667, 0.6667, 0.249], ["N", 0.3333, 1.0, 0.249], ["N", 0.1667, 0.1667, 0.249], ["N", 0.3333, 0.5, 0.249], ["N", 0.5, 0.8333, 0.249], ["N", 0.5, 0.3333, 0.249], ["N", 0.6667, 0.6667, 0.249], ["N", 0.8333, 1.0, 0.249], ["N", 0.6667, 0.1667, 0.249], ["N", 0.8333, 0.5, 0.249], ["N", 0.0, 0.8333, 0.249], ["N", 1.0, 0.3333, 0.249], ["H", 0.3333, 1.0, 0.272], ["H", 0.1667, 0.1667, 0.272], ["H", 0.3333, 0.5, 0.272], ["H", 0.5, 0.8333, 0.272], ["H", 0.6667, 0.6667, 0.272], ["H", 0.6667, 0.1667, 0.272], ["H", 0.8333, 0.5, 0.272], ["H", 0.0, 0.8333, 0.272], ["H", 1.0, 0.3333, 0.272], ["N", 0.3843, 0.1961, 0.7357], ["Ti", 0.6597, 0.6648, 0.6995], ["O", 0.9232, 0.31, 0.8923], ["O", 0.213, 0.1239, 0.91], ["O", 0.8731, 0.8928, 0.8065], ["O", 0.6237, 0.0857, 0.7697], ["O", 0.6311, 0.1649, 0.9098], ["O", 0.5302, 0.0092, 0.6731], ["O", 0.7785, 0.7984, 0.7373], ["O", 0.4305, 0.7926, 0.7598], ["O", 0.2694, 0.2002, 0.8271], ["N", 0.6974, 0.6962, 0.913], ["O", 0.9069, 0.3547, 0.785], ["Hf", 0.3658, 0.4919, 0.9319], ["O", 0.3638, 0.4146, 0.7527], ["Ti", 0.7296, 0.8929, 0.8353], ["O", 0.2957, 0.9245, 0.7834], ["O", 0.6173, 0.7777, 0.6752], ["Hf", 0.6395, 0.3623, 0.8193], ["O", 0.3617, 0.9395, 0.7233], ["O", 0.5985, 0.8616, 0.8047], ["Ti", 0.4355, 0.8098, 0.9313], ["O", 0.677, 0.3489, 0.9586], ["O", 0.3712, 0.9039, 0.9023], ["Ti", 0.1817, 0.262, 0.7591], ["Ti", 0.5153, 0.3728, 0.7594], ["Hf", 0.5249, 0.3161, 0.696], ["O", 0.0455, 0.6743, 0.8419], ["O", 0.1468, 0.8712, 0.6751], ["N", 0.7108, 0.2688, 0.8478], ["O", 0.0338, 0.0506, 0.6749], ["Hf", 0.6648, 0.5819, 0.8727], ["Hf", 0.0475, 0.1024, 0.8185], ["O", 0.8882, 0.2797, 0.7213], ["Hf", 0.929, 0.7512, 0.8264], ["O", 0.4026, 0.141, 0.8638], ["O", 0.8581, 0.0266, 0.7645], ["Ti", 0.4406, 0.0657, 0.7532], ["O", 0.0528, 0.436, 0.8394], ["Hf", 0.4404, 0.8161, 0.7036], ["N", 0.4889, 0.4347, 0.904], ["Ti", 0.914, 0.1521, 0.8737], ["O", 0.6166, 0.2131, 0.7242], ["Hf", 0.9017, 0.4735, 0.8632], ["O", 0.1483, 0.4245, 0.7531], ["O", 0.1228, 0.0706, 0.7786], ["Ti", 0.0807, 0.4419, 0.7967], ["Hf", 0.2084, 0.521, 0.8744], ["N", 0.8081, 0.5032, 0.9035], ["Ti", 0.9942, 0.1846, 0.6962], ["O", 0.1201, 0.9385, 0.8408], ["Ti", 0.0961, 0.1675, 0.9325], ["O", 0.2098, 0.3635, 0.9031], ["O", 0.2642, 0.6235, 0.718], ["Ti", 0.7613, 0.2585, 0.7572], ["O", 0.0403, 0.0398, 0.9607], ["O", 0.6111, 0.4768, 0.727], ["O", 0.677, 0.9621, 0.871], ["O", 0.6891, 0.3666, 0.7727], ["Hf", 0.9966, 0.7049, 0.6976], ["O", 0.1107, 0.2854, 0.7981], ["O", 0.8603, 0.0901, 0.8328], ["O", 0.1679, 0.6457, 0.7881], ["Ti", 0.3473, 0.5853, 0.7509], ["Hf", 0.2763, 0.9834, 0.9331], ["O", 0.363, 0.5879, 0.7958], ["Hf", 0.2058, 0.8015, 0.8687], ["N", 0.016, 0.5467, 0.677], ["O", 0.5091, 0.5042, 0.9635], ["O", 0.0264, 0.6113, 0.7342], ["N", 0.096, 0.1492, 0.7265], ["O", 0.8458, 0.192, 0.9575], ["Hf", 0.3731, 0.7901, 0.8053], ["N", 0.783, 0.5495, 0.8385], ["O", 0.422, 0.9363, 0.9592], ["Ti", 0.9452, 0.9144, 0.7607], ["O", 0.5261, 0.4865, 0.6754], ["Hf", 0.5652, 0.0967, 0.8697], ["O", 0.5136, 0.4062, 0.8468], ["N", 0.0963, 0.8545, 0.9018], ["N", 0.816, 0.6793, 0.6792], ["O", 0.3426, 0.1406, 0.9608], ["Ti", 0.0732, 0.4769, 0.7082], ["Hf", 0.6583, 0.5054, 0.9359], ["Ti", 0.115, 0.7589, 0.7636], ["O", 0.5868, 0.6761, 0.8435], ["O", 0.8261, 0.1375, 0.671], ["O", 0.1968, 0.3327, 0.959], ["Hf", 0.9964, 0.6576, 0.9274], ["O", 0.6465, 0.9794, 0.7185], ["Hf", 0.3239, 0.2832, 0.8732], ["O", 0.394, 0.9441, 0.8372], ["Ti", 0.4541, 0.5269, 0.8223], ["O", 0.8385, 0.654, 0.9586], ["N", 0.9717, 0.7591, 0.7811], ["Ti", 0.6846, 0.1373, 0.6937], ["Ti", 0.7343, 0.8699, 0.9046], ["O", 0.3023, 0.6928, 0.8473], ["O", 0.0742, 0.8768, 0.7311], ["O", 0.1445, 0.8165, 0.9585], ["Ti", 0.321, 0.0697, 0.8217], ["O", 0.6169, 0.8825, 0.9343], ["N", 0.9211, 0.0353, 0.9081], ["Ti", 0.0252, 0.9614, 0.8823], ["O", 0.459, 0.1897, 0.795], ["O", 0.3796, 0.6466, 0.9041], ["Hf", 0.8048, 0.3066, 0.9304], ["O", 0.3595, 0.6553, 0.9595], ["O", 0.6671, 0.2966, 0.6717], ["Hf", 0.6597, 0.8881, 0.7566], ["O", 0.3089, 0.4389, 0.8488], ["N", 0.0802, 0.1571, 0.8642], ["O", 0.3456, 0.1783, 0.6739], ["N", 0.8445, 0.8334, 0.8636], ["N", 0.1004, 0.6093, 0.8938], ["O", 0.5505, 0.4832, 0.7933], ["N", 0.1177, 0.3527, 0.6806], ["Hf", 0.1916, 0.0513, 0.7043], ["O", 0.5192, 0.6848, 0.7279], ["O", 0.9801, 0.4963, 0.9551], ["O", 0.3338, 0.7459, 0.6676]]}, "definitions": "The barrier for holes is the channel's valence edge less the insulator's, and that for electrons is the insulator's conduction edge less the channel's. By our own rule, the glass's valence edge passes over one filled level for every 20 anions, which in oxides usually puts it 0.2 to 0.7 eV under the highest, and with nitrogen can put it further. Its conduction edge passes over up to as many empty levels that are spread over fewer than ten atoms.", "run_times": ["r²SCAN and HSE06 on the channel's crystal (4 atoms): 11 s on 16 vCPUs (Intel Xeon).", "melt, quench and vibrations of the glass with PET-MAD, 6 runs (107 atoms): 1,925 to 3,617 s each on 4 vCPUs (AMD EPYC).", "r²SCAN relaxation of the glass in the DFT code, 6 runs (107 atoms): 217 to 420 s each on 16 vCPUs (AMD EPYC).", "levels of the glass in the DFT code, once with HSE06 and twice with dielectric-dependent PBE0, 6 runs (107 atoms): 442 to 1,060 s each on 16 vCPUs (AMD EPYC, Intel Xeon).", "melt and quench of the insulator on the channel with PET-MAD, 10 runs (289 atoms): 718 to 3,308 s each on 16 vCPUs (AMD EPYC, Intel Xeon).", "r²SCAN relaxation of the stack in the DFT code, 10 runs (379 atoms): 534 to 1,065 s each on 16 vCPUs (AMD EPYC, Intel Xeon)."]}